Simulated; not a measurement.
{"formula": "BaRh5Sb3", "space_group": "Cmcm", "property": "relaxed structure and formation energy", "method": {"name": "r²SCAN", "program": "dft", "known_error": "On compounds other than oxides and halides in our tests, it missed measured formation enthalpies by 0.06 eV per atom and volumes by 1.6% on average. Its competing phases and elements may have used any of our builds. Put on one zero, their energies agreed within 0.13 meV per atom in nine of ten, but about one magnetic run in fifty ended in another state."}, "notes": ["A learned potential took the relaxation's first steps, and DFT finished it. No distortion of lower symmetry was looked for, except any that an order of spins or orbitals brings, so the crystal may be unstable against one.", "The values with spin–orbit coupling rest on a further run, with no atom moved. All the others leave it out.", "The hull is built from a list of measured and predicted phases of these elements, in the same method. Most of those were relaxed by a learned potential and then loosely by DFT, which in a few left the potential's cell as it was.", "In our tests the cohesive energies of 22 transition metals missed by 0.4 eV per atom on average, and a compound carries its elements' errors in proportion.", "The states at the Fermi level are averaged over about 0.1 eV.", "A label such as Rh1 counts that element's sites, in the structure's order.", "The formation energy is relative to bcc Ba, fcc Rh and rhombohedral Sb.", "Our list of phases has no other structure of this formula, so none was compared."], "values": {"formation_energy_eV_per_atom": -0.598, "energy_above_hull_meV_per_atom": 0, "cohesive_energy_eV_per_atom": 4.7, "band_gap_eV": 0.0, "states_at_fermi_level_per_eV_per_atom": 0.49, "unenhanced_sommerfeld_coefficient_mJ_per_K2_per_mol_of_atoms": 1.16, "density_g_per_cm3": 9.16, "volume_Å3_per_atom": 20.48, "magnetic_order": "none", "formation_energy_with_spin_orbit_eV_per_atom": -0.593, "band_gap_with_spin_orbit_eV": 0.0, "states_at_fermi_level_with_spin_orbit_per_eV_per_atom": 0.49, "dimensions_of_bonding": 3, "is_polar": false, "nearest_neighbours_Å": {"Rh–Sb": 2.53, "Ba–Sb": 3.53}, "neighbours": {"Ba": "7 Sb (4 at 3.53, 1 at 3.63 and 2 at 3.70 Å), 14 Rh at 3.63 to 4.20 Å and 2 Ba at 4.18 Å", "Rh1": "4 Sb at 2.70 Å and 6 Rh (2 at 2.72 and 4 at 2.87 Å)", "Rh2": "4 Sb (1 at 2.53 and 3 at 2.72 Å), 5 Rh (1 at 2.72, 2 at 2.96 and 2 at 3.17 Å) and 2 Ba at 3.63 Å", "Rh3": "4 Sb (1 at 2.56, 2 at 2.61 and 1 at 2.65 Å), 5 Rh (2 at 2.87, 1 at 2.91 and 2 at 2.96 Å) and 3 Ba (1 at 3.91 and 2 at 3.98 Å) [1 more Rh at 3.93 Å]", "Sb1": "6 Rh (4 at 2.61 and 2 at 2.72 Å) and 3 Ba (1 at 3.63 and 2 at 3.70 Å) [2 more Rh at 3.53 Å]", "Sb2": "7 Rh at 2.53 to 2.72 Å, 1 Sb at 3.41 Å and 2 Ba at 3.53 Å"}, "lowest_mixture_of_other_formulas": [{"formula": "BaRh2Sb2", "space_group": "C2/c", "share_of_atoms": 0.556, "formation_energy_eV_per_atom": -0.821, "structure_is_from": "our own calculations"}, {"formula": "Rh3Sb2", "space_group": "Cmcm", "share_of_atoms": 0.278, "formation_energy_eV_per_atom": -0.449, "structure_is_from": "our own calculations"}, {"formula": "Rh", "share_of_atoms": 0.167}], "energy_above_that_mixture_meV_per_atom": -17}, "structure": {"cell": {"a": 4.183, "b": 13.375, "c": 13.176}, "sites": [["Ba", "4c", 0, 0.1766, 0.25], ["Rh", "4a", 0, 0, 0], ["Rh", "8f", 0, 0.1918, 0.5682], ["Rh", "8f", 0, 0.448, 0.1394], ["Sb", "4c", 0, 0.9051, 0.25], ["Sb", "8f", 0, 0.3794, 0.5416]], "relaxed_in": "r²SCAN", "before_relaxation": {"source": "a calculated one from the Alexandria database", "space_group": "Cmcm", "cell": {"a": 4.218, "b": 13.48, "c": 13.261}, "sites": [["Ba", "4c", 0, 0.1768, 0.25], ["Rh", "4a", 0, 0, 0], ["Rh", "8f", 0, 0.1922, 0.5684], ["Rh", "8f", 0, 0.4476, 0.1399], ["Sb", "4c", 0, 0.9051, 0.25], ["Sb", "8f", 0, 0.3795, 0.5418]]}}, "notes_on_the_results": {"notes": ["No lower state came from starting with parallel spins."]}, "run_times": {"relaxation_and_ground_state": ["The learned potential PET-MAD, first guess at the structure, which DFT may not use (18 atoms): 15 s on 4 vCPUs (AMD EPYC).", "r²SCAN single point, 5 runs (18 atoms): from 23 s (24 k-points, spin-polarised) to 96 s (288 k-points) on 4 vCPUs, summing to 4.7 min.", "r²SCAN relaxation (18 atoms, 96 k-points, 6 steps): 55 s on 4 vCPUs (Intel Xeon 6975P-C).", "r²SCAN single point with band energies (18 atoms, 180 k-points, bands at 124 k-points): 1.9 min on 4 vCPUs (Intel Xeon 6975P-C).", "r²SCAN single point with density of states (18 atoms, 96 k-points, 768-point k-mesh for the density of states): 1.7 min on 4 vCPUs (Intel Xeon 6975P-C).", "r²SCAN+SOC single point with density of states (18 atoms, 96 k-points, 768-point k-mesh for the density of states): 1.8 min on 16 vCPUs (AMD EPYC).", "Together these used 67 vCPU-minutes."]}}